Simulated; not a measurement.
{"formula": "Ba4Pd3", "space_group": "I-43d", "property": "plasma frequency and Fermi velocity", "method": {"name": "r²SCAN", "program": "The DFT code and BoltzTraP2 26.3.1", "known_error": "In our tests on 28 metals, its plasma frequencies missed the measured ones by 13% in the median and were mostly too high, most of all in the magnets Fe and FeSn, at 1.7 and 2.6 times the measured."}, "notes": ["BoltzTraP2 interpolated the bands from 145 irreducible k-points. The sums over the Fermi surface are at 300 K, without spin–orbit coupling. The plasma frequency is Drude's, unscreened. All electrons are taken to have one mean free path λ, which isn't calculated. Correlations that make electrons heavier are left out."], "values": {"plasma_frequency_eV": 1.91, "rms_fermi_velocity_1e5_m_per_s": 3.69, "resistivity_times_mean_free_path_1e-16_ohm_m2": 54.6}, "structure": {"cell": {"a": 9.816}, "sites": [["Ba", "16c", 0.0613, 0.0613, 0.0613], ["Pd", "12a", 0.375, 0, 0.25]], "relaxed_in": "r²SCAN", "starting_structure": "a calculated one from the Open Quantum Materials Database"}, "ground_state": {"method": "r²SCAN", "program": "dft", "energy_above_hull_meV_per_atom": 19, "magnetic_order": "none"}, "notes_on_the_results": {"notes": ["On their own k-mesh, these sums have 0.35 states per eV and atom at the Fermi level."]}, "run_times": {"this_property": ["r²SCAN single point with band energies (14 atoms, 5×5×5 k-mesh, bands at 16 k-points): 27 s on 4 vCPUs (AMD EPYC).", "r²SCAN single point with band energies, 6 runs (14 atoms, 5×5×5 k-mesh): from 13 s (bands at 29 k-points) to 67 s (bands at 320 k-points) on 16 vCPUs (AMD EPYC), summing to 4.3 min.", "BoltzTraP2, band interpolation and Boltzmann transport, 4 runs (14 atoms, 6 bands): from 2 s (16 irreducible k-points) to 4 s (145 irreducible k-points) on 4 vCPUs (Intel Xeon), summing to 10 s.", "Together these used 72 vCPU-minutes."]}}